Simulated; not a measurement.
{"formula": "CoTiS2", "space_group": "Pnma", "property": "magnetic ground state among collinear orders", "method": {"name": "r²SCAN", "program": "dft", "known_error": "On metals of V to Ni other than oxides and halides in our tests, it told rightly whether a magnet has a net moment or is an antiferromagnet in 82 of 96, made strong magnets' net moments 14% too large on average, and gave moments to 13 of 22 that have no magnetic order. Its competing phases and elements may have used any of our builds. Put on one zero, their energies agreed within 0.13 meV per atom in nine of ten, but about one magnetic run in fifty ended in another state."}, "notes": ["The moments are spins alone, and a site's is that within a sphere whose radius is about 0.4 of its atom's shortest bond.", "Plain r²SCAN's moments in the antiferromagnetic metals that we tested were about right where the measured ones are large, but 1 to 2 μB too high where those are about 2 μB or less. Plain r²SCAN also gives moments, small or large, to many metals that have no magnetic order.", "Without a U, r²SCAN can turn an insulating sulfide or selenide with moments into a metal, as r²SCAN did GaV₄S₈ in our tests, though most such metals had no gap in HSE06 either.", "r²SCAN puts the magnetic metals Cr, Fe and Co too low in energy beside many of their compounds, so this crystal's energy above the hull may be too high."], "caution": "Some of these results are doubtful; see the notes after them.", "values": {"magnetic_order": "antiferromagnetic", "kind_of_order_is_decided_in_this_method": true, "net_moment_μB_per_formula_unit": 0.0, "site_moments_μB": {"Co": [1.21, -1.21, 1.18, -1.18], "Ti": [0.19, -0.19, 0.16, -0.16]}, "list_of_orders": [{"order": "the ground state's order (spins opposed in none of the Co–Co pairs at 3.37 Å, half at 4.00 Å and none at 4.22 Å)", "energy_meV_per_magnetic_atom": -8.7}, {"order": "spins opposed in none of the Co–Co pairs at 3.37 Å, all at 4.00 Å and all at 4.22 Å", "energy_meV_per_magnetic_atom": -2.0}, {"order": "parallel spins", "energy_meV_per_magnetic_atom": 0}, {"order": "spins opposed in all of the Co–Co pairs at 3.37 Å, all at 4.00 Å and half at 4.22 Å", "energy_meV_per_magnetic_atom": 0.9}]}, "structure": {"cell": {"a": 5.669, "b": 3.372, "c": 12.822}, "sites": [["Co", "4c", 0.1251, 0.25, 0.1405], ["Ti", "4c", 0.2092, 0.25, 0.9365], ["S", "4c", 0.174, 0.25, 0.5723], ["S", "4c", 0.2671, 0.25, 0.3051]], "relaxed_in": "r²SCAN", "starting_structure": "a calculated one from the Alexandria database"}, "ground_state": {"method": "r²SCAN", "program": "dft", "energy_above_hull_meV_per_atom": 131}, "notes_on_the_results": {"notes": ["By their coarse meshes of k-points, the list's energies can be several meV off.", "Spins are parallel out to 3.37 Å, and opposed in half of the Co–Co pairs at 3.99 Å and in none at 4.22 Å. The spins form alternating (101) layers, 1.4 to 2.4 Å apart. The pairs that S bridges at over 140° are Ti–S–Ti at 5.67 Å (175°), all opposed.", "This is the lowest state found from 16 collinear starts. The list's distances and energies, per Co, are from rougher runs with fewer k-points, on the structure relaxed from parallel spins. With the two compared states relaxed and with the full k-points, this state lies 9.9 meV per Co below parallel spins. The list leaves out further states, from +1.7 up.", "In its magnetic order, a distortion strains the crystal by up to 0.2% and shifts atoms by up to 0.01 Å, which is averaged out in the structure that is given."]}}